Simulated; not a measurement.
{"formula": "SrCuGa", "space_group": "P-62m", "property": "orbital make-up of the electronic states", "method": {"name": "r²SCAN, with Löwdin's projections of the states", "program": "our DFT code", "known_error": "In our tests on 61 crystals, our DFT code and VASP agreed within 0.05 eV on a centre and 1 point on a share nine times in ten, but another choice of orbitals often changes a share by 10 to 60% of itself, and typically moves a centre by 0.1 eV, or by 0.3 for an early metal's d and 0.7 for a metal's p."}, "notes": ["Our DFT code projects the states on free atoms' orbitals, made orthogonal by Löwdin's method, and our own script averages over energy, so counts and shares are approximate.", "A shell's centre is the mean energy of the middle 80% of its filled states, over all its element's atoms, and its marks are the means around their 10% and 90% points. Its count includes its share of the bonds, so a formally empty shell has one too.", "Energies are from the Fermi level, and states are counted down to −12 eV, or −17 for Ga 4s and Ga 4p. A shell may have gaps between its marks, so its centre is a mean and needn't be a level. Weight in a distant band can pull a mark far out, and the centre too.", "Densities of states are of both spins, and are converged to about 5%, except beside narrow peaks and in dips. Those at the Fermi level are averaged over about 0.1 eV, so beside a steep edge they take in its tail.", "The rest of the states lies in shells that aren't named, such as most elements' outer s, or in no orbital, as between the atoms. Most metals' empty p shells aren't projected on, so their neighbours' counts and shares take in part of that weight.", "The empty d shell of Sr is projected on for the shares, and not for the counts.", "The d shell of Sr is wide enough to take in part of the neighbours' states, so its weight at the Fermi level can be too high."], "caution": "The crystal's structure or ground state is in some doubt; see the notes after the results.", "structure": {"cell": {"a": 7.351, "c": 4.219}, "sites": [["Sr", "3f", 0.4182, 0, 0], ["Cu", "1a", 0, 0, 0], ["Cu", "2d", "1/3", "2/3", 0.5], ["Ga", "3g", 0.7815, 0, 0.5]], "relaxed_in": "r²SCAN", "starting_structure": "a guess, made by putting other elements into a known structure and scaling its cell"}, "values": {"filled_shells": {"Cu 3d": {"electrons_per_atom": 9.8, "centre_eV": -3.0, "lower_mark_eV": -3.4, "upper_mark_eV": -2.6}, "Ga 4s": {"electrons_per_atom": 1.4, "centre_eV": -5.74, "lower_mark_eV": -8.5, "upper_mark_eV": -1.8}, "Ga 4p": {"electrons_per_atom": 2.7, "centre_eV": -2.11, "lower_mark_eV": -5.6, "upper_mark_eV": -0.3}}, "states_at_the_fermi_level_per_eV_per_atom": 0.5, "mean_states_per_eV_per_atom_in_ranges_from_the_fermi_level": {"−1.5 to 0 eV": 0.47, "−0.3 to 0 eV": 0.51, "0 to 0.3 eV": 0.42, "0 to 1.5 eV": 0.45}, "shares_at_the_fermi_level_percent": {"Sr 4d": 39, "Ga 4p": 38, "Cu 3d": 6, "Ga 4s": 3, "the rest": 13}, "states_at_the_fermi_level_per_eV_per_atom_of_its_element": {"Sr 4d": 0.59, "Cu 3d": 0.094, "Ga 4s": 0.043, "Ga 4p": 0.57}}, "ground_state": {"method": "r²SCAN", "program": "our DFT code", "energy_above_hull_meV_per_atom": 147, "magnetic_order": "none"}, "notes_on_the_results": {"notes": ["Within 1.5 eV of the Fermi level the density of states, per eV and atom and averaged over about 0.1 eV, is highest (0.59) at −0.60 eV. Within 1.5 eV of the Fermi level it is lowest (0.21) at the lower end of that range.", "The remaining notes are on the crystal's structure and ground state.", "The crystal's relaxation moved far from the starting structure.", "Another structure of this formula, one from Alexandria in space group P2_13, lies 128 meV per atom below the crystal."]}, "run_times": {"this_property": ["Our DFT code, r²SCAN single point with density of states, 2 runs (9 atoms, 324 k-points, 1,936-point k-mesh for the density of states): 28 to 38 s each on 16 vCPUs.", "Of these, the runs added for the analysis of the shells (methods run: r²SCAN) used 10 vCPU-minutes.", "Of these, the runs added for the analysis of the Fermi level (methods run: r²SCAN) used 7.5 vCPU-minutes.", "A calculation may also rest on runs that weren't added for it."]}}